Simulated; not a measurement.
{"formula": "NaCaMgCrSi4O12", "space_group": "C2", "property": "relaxed structure and formation energy", "method": {"name": "r²SCAN+U (U = 1 eV on Cr)", "program": "dft", "known_error": "On oxides and halides with a U in our tests, it missed measured formation enthalpies by 0.03 eV per atom and volumes by 1% on average. Its competing phases and elements may have used any of our builds. Put on one zero, their energies agreed within 0.13 meV per atom in nine of ten, but about one magnetic run in fifty ended in another state."}, "notes": ["A learned potential took the relaxation's first steps, and DFT finished it. No distortion of lower symmetry was looked for, except any that an order of spins or orbitals brings, so the crystal may be unstable against one.", "The hull is built from a list of measured and predicted phases of these elements, in the same method. Most of those were relaxed by a learned potential and then loosely by DFT, which in a few left the potential's cell as it was.", "The energies of the metals with a U, and of O₂, F₂ and Cl₂, each have a shift that is fitted to measured formation enthalpies.", "A label such as Si1 counts that element's sites, in the structure's order.", "The relaxed crystal is itself among the listed phases, one from the Materials Project.", "In our tests on oxides, the gap in r²SCAN with a U missed measured ones by 0.5 eV on average, and was about as often too wide as too narrow.", "r²SCAN+U can choose the wrong magnetic order, or give one to a crystal that really has none."], "caution": "Some of these results are doubtful; see the notes after them.", "structure": {"cell": {"a": 9.661, "b": 8.807, "c": 5.269, "beta": 106.7}, "sites": [["Na", "2a", 0, 0.0006, 0], ["Ca", "2b", 0, 0.6016, 0.5], ["Mg", "2a", 0, 0.3891, 0], ["Cr", "2b", 0, 0.2054, 0.5], ["Si", "4c", 0.2093, 0.8916, 0.5144], ["Si", "4c", 0.2117, 0.7065, 0.022], ["O", "4c", 0.1142, 0.2158, 0.8787], ["O", "4c", 0.1155, 0.3814, 0.4013], ["O", "4c", 0.1383, 0.5462, 0.9343], ["O", "4c", 0.1395, 0.0556, 0.4402], ["O", "4c", 0.1446, 0.7822, 0.2498], ["O", "4c", 0.1513, 0.8115, 0.7475]], "relaxed_in": "r²SCAN+U (U = 1 eV on Cr)", "before_relaxation": {"source": "a calculated one from the Materials Project", "space_group": "C2", "cell": {"a": 9.799, "b": 8.937, "c": 5.335, "beta": 106.79}, "sites": [["Na", "2a", 0, 0, 0], ["Ca", "2b", 0, 0.6008, 0.5], ["Mg", "2a", 0, 0.3902, 0], ["Cr", "2b", 0, 0.2043, 0.5], ["Si", "4c", 0.2099, 0.8908, 0.5156], ["Si", "4c", 0.2119, 0.7065, 0.0225], ["O", "4c", 0.1143, 0.2158, 0.8798], ["O", "4c", 0.1154, 0.3815, 0.4002], ["O", "4c", 0.1364, 0.5482, 0.9337], ["O", "4c", 0.1398, 0.0537, 0.4417], ["O", "4c", 0.1461, 0.7823, 0.2507], ["O", "4c", 0.1521, 0.8105, 0.7477]]}}, "values": {"formation_energy_eV_per_atom": -3.057, "energy_above_hull_meV_per_atom": 0, "band_gap_eV": 3.54, "gap_is_direct": false, "least_direct_gap_eV": 3.56, "density_g_per_cm3": 3.43, "volume_Å3_per_atom": 10.74, "magnetic_order": "ferromagnetic", "kind_of_order_is_decided_in_this_method": false, "net_moment_μB_per_formula_unit": 3.0, "dimensions_of_bonding": 3, "is_polar": true, "nearest_neighbours_Å": {"Si–O": 1.59, "Cr–O": 1.97, "Mg–O": 2.02, "Ca–O": 2.35, "Na–O": 2.37}, "neighbours": {"Na": "8 O (4 at 2.37, 2 at 2.52 and 2 at 2.79 Å)", "Ca": "8 O at 2.35 to 2.70 Å", "Mg": "6 O (2 at 2.02 and 4 at 2.09 Å) [MgO₆ octahedron, angles 81 to 96°]", "Cr": "6 O (2 at 1.97, 2 at 1.99 and 2 at 2.06 Å) [CrO₆ octahedron, angles 83 to 96°]", "Si1 and Si2": "4 O at 1.59 to 1.67 Å [SiO₄ tetrahedron, angles 103 to 118°]", "O1": "1 Si at 1.61 Å, 1 Cr at 1.99 Å, 1 Mg at 2.09 Å and 1 Na at 2.37 Å", "O2": "1 Si at 1.62 Å, 1 Cr at 2.06 Å, 1 Mg at 2.09 Å and 1 Ca at 2.37 Å", "O3": "1 Si at 1.59 Å, 1 Mg at 2.02 Å and 1 Ca at 2.35 Å", "O4": "1 Si at 1.59 Å, 1 Cr at 1.97 Å (Si–O–Cr 146°) and 1 Na at 2.37 Å", "O5 and O6": "2 Si at 1.65 to 1.67 Å (135 to 140° apart), 1 Na at 2.52 to 2.79 Å and 1 Ca at 2.48 to 2.70 Å"}, "shortest_distances_of_other_pairs_Å": {"Na–Si": 3.03, "Ca–Si": 3.06, "Si–Si": 3.07, "Mg–Cr": 3.09, "Cr–Si": 3.17, "Na–Cr": 3.19, "Mg–Si": 3.21, "Ca–Mg": 3.23, "Na–Mg": 3.42, "Ca–Cr": 3.49}, "lowest_mixture_of_other_formulas": [{"formula": "CaMgSi2O6", "space_group": "C2/c", "share_of_atoms": 0.5, "formation_energy_eV_per_atom": -3.283, "structure_is_from": "the Materials Project"}, {"formula": "NaCrSi2O6", "space_group": "C2/c", "share_of_atoms": 0.5, "formation_energy_eV_per_atom": -2.832, "structure_is_from": "the Materials Project"}], "energy_above_that_mixture_meV_per_atom": 0}, "notes_on_the_results": {"notes": ["The lowest orders that were compared lie within 1 meV per magnetic atom of each other, so in this method the crystal would order only below about 10 K, if at all, unless other pairs of spins couple more strongly.", "Through its 8 O, Na shares edges with 2 Ca, 1 Mg, 2 Cr and 4 Si, and corners with 4 Si. Through its 8 O, Ca shares edges with 2 Na, 2 Mg, 1 Cr and 4 Si, and corners with 4 Si. Through its 6 O, Mg shares edges with 1 Na, 2 Ca and 2 Cr, and corners with 6 Si. Through its 6 O, Cr shares edges with 2 Na, 1 Ca and 2 Mg, and corners with 6 Si. Through its 4 O, Si1 shares edges with 1 Na and 1 Ca, and corners with 1 Na, 1 Ca, 1 Mg, 2 Cr and 2 Si (Si–O–Si 135 to 140°). Through its 4 O, Si2 shares edges with 1 Na and 1 Ca, and corners with 1 Na, 1 Ca, 2 Mg, 1 Cr and 2 Si (Si–O–Si 135 to 140°).", "The formation energy is relative to bcc Na, fcc Ca, hcp Mg, Cr's fitted energy, diamond Si and O₂'s fitted energy.", "Another structure of this formula, one from the Materials Project in space group C2 too, lies 4 meV per atom above the crystal, which counts as a tie, and has nearly the same volume.", "The magnetic order is undecided, since the lowest states are too close to rank with confidence.", "The gap depends on the order: in r²SCAN+U and on the same k-points, another state, with opposed spins and no net moment, has a gap that is 0.06 eV wider.", "Occupations of the d shells' natural orbitals, out of 1 for each spin, with U = 1 eV on Cr: Cr, majority 0.99, 0.98 × 2, 0.29, 0.27 and minority 0.23, 0.22, 0.09, 0.08 × 2.", "The band gap is indirect, from a point near k = (0, 0.57, 0) to Γ. Both edges of the gap belong to the majority spin. The least direct gap within one spin lies at Γ. Here k is in the reciprocal axes of the conventional cell."]}, "run_times": {"relaxation_and_ground_state": ["The learned potential PET-OMat, first guess at the structure, which DFT may not use (20 atoms): 12 s on 4 vCPUs (AMD EPYC).", "r²SCAN+U single point, 6 runs (20 atoms): from 13 s (30 k-points, light settings) to 30 s (45 k-points, spin-polarised) on 4 vCPUs (Intel Xeon), summing to 2.2 min.", "r²SCAN+U single point, 8 runs (spin-polarised): from 6 s (40 atoms, 16 k-points, light settings) to 34 s (20 atoms, 175 k-points) on 16 vCPUs, summing to 2.3 min.", "r²SCAN+U relaxation (20 atoms, 45 k-points, spin-polarised, 6 steps): 9 s on 16 vCPUs (AMD EPYC).", "r²SCAN+U single point with band energies, 3 runs (20 atoms, 196 k-points, spin-polarised): from 35 s (bands at 108 k-points) to 44 s (bands at 40 k-points) on 16 vCPUs, summing to 2.0 min.", "Together these used 81 vCPU-minutes."]}}